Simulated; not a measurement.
{"formula": "Rb3Y3NpS8", "space_group": "R-3m", "property": "relaxed structure and formation energy", "method": {"name": "r²SCAN+rVV10", "program": "dft", "known_error": "On compounds of Pa to Cm in our tests, with or without rVV10, it missed over 50 measured formation enthalpies by 0.07 to 0.08 eV per atom and 147 volumes by 2.2% on average."}, "notes": ["A learned potential took the relaxation's first steps, and DFT finished it. No distortion of lower symmetry was looked for, except any that an order of spins or orbitals brings, so the crystal may be unstable against one.", "In our tests the cohesive energies of 22 transition metals missed by 0.4 eV per atom on average, and a compound carries its elements' errors in proportion.", "In our tests the cohesive energies of Th to Cm missed by up to 1 eV per atom.", "A label such as S1 counts that element's sites, in the structure's order.", "The formation energy is relative to bcc Rb, hcp Y (ferromagnetic in r²SCAN+rVV10, unlike the real metal; the moments lower that metal by about 40 meV per Y atom), α-Np and orthorhombic S₈.", "A partly filled 5f shell has several states in r²SCAN, and a calculation can end in one that is up to 0.1 eV per atom above the lowest, with another gap and another ranking of the magnetic orders.", "The moments on neptunium are the spins alone, without the orbital moment, which opposes the spin and is usually as large or larger. The real moments on neptunium, and their order, may be quite different, or they may vanish.", "Neptunium has no stable isotope, so this crystal is radioactive.", "r²SCAN+rVV10 can choose the wrong magnetic order, or give one to a crystal that really has none."], "structure": {"cell": {"a": 8.034, "c": 23.134}, "sites": [["Rb", "9d", 0.5, 0, 0.5], ["Y", "9e", 0.5, 0, 0], ["Np", "3a", 0, 0, 0], ["S", "6c", 0, 0, 0.2694], ["S", "18h", 0.1642, 0.8358, 0.0631]], "relaxed_in": "r²SCAN+rVV10", "before_relaxation": {"source": "a calculated one from the Alexandria database", "space_group": "R-3m", "cell": {"a": 8.098, "c": 23.444}, "sites": [["Rb", "9d", 0.5, 0, 0.5], ["Y", "9e", 0.5, 0, 0], ["Np", "3a", 0, 0, 0], ["S", "6c", 0, 0, 0.2699], ["S", "18h", 0.1636, 0.8364, 0.0621]]}}, "values": {"formation_energy_eV_per_atom": -2.114, "cohesive_energy_eV_per_atom": 5.12, "band_gap_eV": 1.51, "gap_is_direct": false, "least_direct_gap_eV": 1.62, "density_g_per_cm3": 3.92, "volume_Å3_per_atom": 28.74, "magnetic_order": "antiferromagnetic", "kind_of_order_is_decided_in_this_method": true, "net_moment_μB_per_formula_unit": 0.0, "dimensions_of_bonding": 3, "is_polar": false, "nearest_neighbours_Å": {"Np–S": 2.71, "Y–S": 2.75, "Rb–S": 3.32}, "neighbours": {"Rb": "6 S at 3.32 Å", "Y": "6 S at 2.75 Å [YS₆ octahedron, angles 85 to 95°]", "Np": "6 S at 2.71 Å [NpS₆ octahedron, angles 86 to 94°]", "S1": "3 Y at 2.75 Å and 3 Rb at 3.32 Å", "S2": "1 Np at 2.71 Å, 2 Y at 2.75 Å and 2 Rb at 3.32 Å"}}, "notes_on_the_results": {"notes": ["Through its 6 S, Y shares edges with 4 Y and 2 Np. Through its 6 S, Np shares edges with 6 Y. That count leaves out Rb.", "No energy above the hull was calculated in this method.", "The spins lie 8.0 Å or more apart and hardly couple, so they would be paramagnetic at all but the lowest temperatures.", "Its gap is called direct or indirect in the zone of the magnetic cell, which is twice as large as the crystal's primitive cell and folds its bands. r²SCAN puts the filled 5f levels of neptunium too high and the empty ones too low, so the real gap may be much wider than r²SCAN's.", "The gap can differ in other magnetic orders that lie close in energy.", "The f electrons can settle in several states here, and a plain start needn't reach the lowest. So after a first relaxation and search of the magnetic orders, the DFT code searched for it, on coarse settings and with no symmetry imposed. The r²SCAN+rVV10 structure and order were then found again, starting from that search's orbitals, which have less symmetry than the structure that is given, as the final ones may. A lower state may still exist, as in a larger cell. Each search of the orbitals was also tried with a negligible U, of 10⁻⁶ eV, which can change where it ends. The crystal isn't compared with competing phases, since their orbitals weren't searched in that way. The ground state wasn't run with spin–orbit coupling."]}, "run_times": {"relaxation_and_ground_state": ["The learned potential PET-OMat, first guess at the structure, which DFT may not use (15 atoms): 7 s on 4 vCPUs (AMD EPYC).", "r²SCAN+rVV10 single point, 15 runs: from 13 s (15 atoms, 16 k-points, light settings) to 17 min (30 atoms, 30 k-points, spin-polarised) on 4 vCPUs, summing to 53 min.", "r²SCAN+rVV10 single point, 6 runs (spin-polarised): from 29 s (30 atoms, 8 k-points, light settings) to 80 s (30 atoms, 64 k-points) on 16 vCPUs, summing to 4.6 min.", "r²SCAN+rVV10 relaxation, 4 runs (spin-polarised): from 1.8 min (15 atoms, 25 k-points, 6 steps) to 13 min (30 atoms, 64 k-points, 2 steps) on 16 vCPUs, summing to 24 min.", "r²SCAN+rVV10 relaxation (15 atoms, 3×3×3 k-mesh, spin-polarised, 6 steps): 8.9 min on 4 vCPUs (Intel Xeon).", "r²SCAN+rVV10 search for the lowest filling of the orbitals, 6 runs (spin-polarised, light settings): from 73 s (15 atoms, 9 k-points) to 2.8 min (30 atoms, 4 k-points) on 4 vCPUs (Intel Xeon), summing to 13 min.", "r²SCAN+rVV10 single point with band energies, 3 runs (30 atoms, 64 k-points, spin-polarised): from 5.2 min (bands at 30 k-points) to 14 min (bands at 65 k-points) on 16 vCPUs (Intel Xeon), summing to 27 min.", "Together these used 20 vCPU-hours."]}}